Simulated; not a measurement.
{"formula": "Ni2Al5", "space_group": "P6_3/mmc", "property": "relaxed structure and formation energy", "method": {"name": "r²SCAN", "program": "dft", "known_error": "On alloys and other crystals with few anions or none in our tests, it missed measured formation enthalpies by 0.05 eV per atom and volumes by 1.5% on average. Its competing phases and elements may have used any of our builds. Put on one zero, their energies agreed within 0.13 meV per atom in nine of ten, but about one magnetic run in fifty ended in another state."}, "notes": ["A learned potential took the relaxation's first steps, and DFT finished it. No distortion of lower symmetry was looked for, except any that an order of spins or orbitals brings, so the crystal may be unstable against one.", "The hull is built from a list of measured and predicted phases of these elements, in the same method. Most of those were relaxed by a learned potential and then loosely by DFT, which in a few left the potential's cell as it was.", "In our tests the cohesive energies of 22 transition metals missed by 0.4 eV per atom on average, and a compound carries its elements' errors in proportion.", "The states at the Fermi level are averaged over about 0.1 eV.", "A label such as Ni1 counts that element's sites, in the structure's order.", "The formation energy is relative to ferromagnetic fcc Ni and fcc Al.", "Our list of phases has no other structure of this formula, so none was compared."], "structure": {"cell": {"a": 7.781, "c": 7.409}, "sites": [["Ni", "2c", "1/3", "2/3", 0.25], ["Ni", "6h", 0.8707, 0.7414, 0.25], ["Al", "2a", 0, 0, 0], ["Al", "6h", 0.5274, 0.0548, 0.25], ["Al", "12k", 0.194, 0.388, 0.0587]], "relaxed_in": "r²SCAN", "before_relaxation": {"source": "a guess, made by putting other elements into another crystal's structure, and relaxing or resizing it with learned potentials", "space_group": "P6_3/mmc", "cell": {"a": 7.733, "c": 7.447}, "sites": [["Ni", "2c", "1/3", "2/3", 0.25], ["Ni", "6h", 0.8721, 0.7442, 0.25], ["Al", "2a", 0, 0, 0], ["Al", "6h", 0.529, 0.058, 0.25], ["Al", "12k", 0.195, 0.39, 0.0581]]}}, "values": {"formation_energy_eV_per_atom": -0.434, "energy_above_hull_meV_per_atom": 32, "cohesive_energy_eV_per_atom": 4.33, "band_gap_eV": 0.0, "states_at_fermi_level_per_eV_per_atom": 0.4, "unenhanced_sommerfeld_coefficient_mJ_per_K2_per_mol_of_atoms": 0.94, "density_g_per_cm3": 4.31, "volume_Å3_per_atom": 13.87, "magnetic_order": "none", "dimensions_of_bonding": 3, "is_polar": false, "nearest_neighbours_Å": {"Ni–Al": 2.35}, "neighbours": {"Ni1": "9 Al (6 at 2.35 and 3 at 2.61 Å)", "Ni2": "10 Al at 2.43 to 2.71 Å and 2 Ni at 3.02 Å [icosahedron]", "Al1": "6 Ni at 2.54 Å and 6 Al at 2.65 Å [icosahedron]", "Al2": "3 Ni (2 at 2.43 and 1 at 2.61 Å) and 8 Al (4 at 2.73 and 4 at 2.96 Å)", "Al3": "4 Ni (1 at 2.35, 1 at 2.45 and 2 at 2.71 Å) and 8 Al at 2.65 to 2.96 Å"}, "lowest_mixture_of_other_formulas": [{"formula": "NiAl3", "space_group": "Pnma", "share_of_atoms": 0.762, "formation_energy_eV_per_atom": -0.412, "structure_is_from": "the Materials Project"}, {"formula": "Ni2Al3", "space_group": "P-3m1", "share_of_atoms": 0.238, "formation_energy_eV_per_atom": -0.64, "structure_is_from": "the Materials Project"}], "energy_above_that_mixture_meV_per_atom": 32}, "notes_on_the_results": {"notes": ["The relaxed crystal is itself among the listed phases, one built by analogy with a form of Co₂Al₅.", "No lower state came from starting with parallel or opposed spins."]}, "run_times": {"relaxation_and_ground_state": ["The learned potential PET-OMat, first guess at the structure, which DFT may not use (28 atoms): 8 s on 4 vCPUs (AMD EPYC).", "r²SCAN single point, 3 runs (28 atoms): from 10 s (5×5×5 k-mesh, light settings) to 16 s (3×3×3 k-mesh, spin-polarised) on 4 vCPUs (AMD EPYC), summing to 38 s.", "r²SCAN single point, 11 runs: from 10 s to 36 s (both of those: 28 atoms, 5×5×5 k-mesh, spin-polarised, light settings) on 16 vCPUs (Intel Xeon), summing to 4.2 min.", "r²SCAN relaxation (28 atoms, 5×5×5 k-mesh, 6 steps): 8 s on 16 vCPUs (Intel Xeon).", "r²SCAN single point with band energies (28 atoms, 150 k-points, bands at 80 k-points): 22 s on 16 vCPUs (Intel Xeon).", "Together these used 78 vCPU-minutes."]}}